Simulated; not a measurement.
{"subject": "A step of wet etching: the Si–N bond of Si(NH₂)₃–NH₂, attacked in water by H₂PO₄⁻, with 3 further water molecules", "context": "The cluster is a free molecule that stands for one site of silicon nitride, with no lattice to hold it. The etchant is met in hot phosphoric acid. Clusters and etchants are crossed systematically, so this needn't be a workable etch, and one step's rate isn't a film's etch rate.", "cluster_smiles": "N[Si:1](N)(N)[NH2:2]", "etchant_smiles": "[O-:3]P(O)(O)=O", "numbered_atoms": "1 is the centre, 2 leaves it, and 3 or an atom like it attacks. Protons on N, O, S and halogens are free to move, so the names are of the starting forms.", "total_charge": -1, "method": {"search": "A learned potential (OrbMol-v2), with a correction for the solvent that we fitted to DFT, searched at random for the complexes, intermediates and saddles, with protons passing directly or by way of the other molecules. It kept only paths on which the named etchant breaks the named bond, though a water may bind the centre too, and which leave the cluster's other bonds whole. So an attack by another of the molecules, on another bond or on a capping group may be faster. Most of that search ran on a quicker network that we taught to copy the potential, which then refined the lowest. All structures are closed shells, so no path by way of radicals, or of the solid's own electrons and holes, was searched.", "structures_and_vibrations": "B3LYP-D4 in PySCF, in a C-PCM continuum of water with SMD's radii (but at least 2 Å for metals), then converged the lowest candidates, followed each saddle downhill to both its ends by relaxations in short steps, and gave the vibrations, by differences of its forces. Its basis is def2-SVP on H to F, and def2-TZVP on heavier atoms without the main groups' f functions, with diffuse functions on N, chalcogens and halogens. Every structure, vibration and energy here is from DFT or beyond. ", "energies": "Final energies are single points by PySCF, in the def2-TZVPD basis with density fitting, in SMD's continuum of water at 25 °C, with SMD18's radii for Br and I and at least 2 Å for each metal. Elements past Kr have def2's scalar-relativistic core potentials, and there is no other relativity, no spin–orbit coupling and no counterpoise correction. The second continuum is C-PCM, with 1.2 times the van der Waals radii (1.32 Å for H, and at least 2.4 Å for metals) and no surface tensions. The values in a vacuum are on the same structures. There most ions with two or more negative charges don't bind their last electrons, which only the basis holds in. CCSD(T) is a composite estimate of its basis limit in a vacuum, with ωB97M-V's solvation energy added: Hartree–Fock in quadruple zeta, MP2's correlation extrapolated from triple and quadruple zeta (both by PySCF), and Psi4's DLPNO-CCSD(T) less its local MP2 in triple zeta, with its normal cut-offs, but for a tight one on pairs and looser ones on triples. The bases are jun-cc-pV(n+d)Z for H, B to F and Al to Cl, cc-pwCVnZ for the d block, and aug-cc-pwCVnZ less its highest diffuse shell for the heavier p block, with core potentials from Cu on. The d block's outer cores and the heavier p block's d shells are correlated, and other cores are frozen. On 14 small reactions of ours, the local approximation was 0.014 eV (0.6% of their mean size) from canonical CCSD(T) on average, and at most 0.04 eV (3%), and bound every complex a little too weakly.", "charges_and_bond_orders": "Charges, Wiberg's bond orders (both in intrinsic atomic orbitals) and frontier levels are ωB97M-V's in SMD. Atoms are numbered by their lines in that point's own structure, and angles are in degrees.", "free_energies": "A free energy adds to each method's energy the zero-point and thermal terms of a rigid rotor and harmonic oscillator, with Grimme's free-rotor entropy for soft modes, at 1 mol/L. Each state is the lowest arrangement that was found for it, with no symmetry number or entropy of conformers, so values are for one bond. Changes of conformer and of hydrogen bonds, the moves of protons away from an intermediate's centre or within the reactants' and products' complexes, and a metal's uptake of water are all taken to be fast.", "barriers_and_rates": "The barrier is the largest rise in free energy along the path, from the separate reactants, their complex, or any intermediate that is reached before that rise's top. B3LYP-D4, with estimated thermal terms, judges which minima off the path are so reached. But where such a minimum seemed deep enough to raise the barrier, and its way in lay within about 30 kJ/mol of that top, ωB97M-V at 25 °C settles it for all methods. Every method's barrier is along the path that is lowest by ωB97M-V, which needn't be its own lowest. Rates are Eyring's, with no tunnelling or recrossing. The continuum is that of pure water at 25 °C at every temperature, which is a rough stand-in for a hot or concentrated bath, and its own entropy is counted in the energy. Bringing molecules together costs a gas's entropy here, so a barrier from the separate reactants probably grows too fast with temperature, by roughly 15 kJ/mol in 100 K, and these rates give no reliable activation energy."}, "known_errors": "These calculations missed their check against measurements, in every method. On 31 measured rates of molecules in water, ωB97M-V's barriers are 13 kJ/mol (17%) off on average, which is over a hundredfold in rate. It orders 49 of 53 clearly different pairs of molecules' rates rightly, but its differences are about as far off as the measured ones are large. Against 19 etch rates of Si, Ge and their compounds, each taken as one site's barrier, it's 27 kJ/mol (30%) off, and orders only 16 of 21 clear pairs rightly, so it doesn't predict selectivities. Its 22 activation energies are 30 kJ/mol (51%) too low on average. No molecule tested an oxidation, fluoride's attack on Si, or any bond of Si or Ge but Si–O, and nothing tested HfO₂, ZrO₂, a low-k film or any III–V compound but AlN. For Si–N bonds, ωB97M-V's barriers are 38 kJ/mol (40%) too low on average against six etch rates of silicon nitride, and they wrongly make it faster than silica in dilute HF. In our own tests, three new searches in place of the one, with an earlier and less thorough way of following them up, moved 102 barriers by 4 kJ/mol (6%) on average, 13 of them by over 10, and by at most 26. Converging and vibrating the structures again in a triple-zeta basis on every atom moved 21 smaller cases' barriers by 1.2 kJ/mol (1.4%) on average, and by at most 4. The forces leave out the grid's response. Adding it, on a finer grid, moved 34 structures' free energies by 0.3 kJ/mol on average (0.4% of a typical barrier), and by at most 3.", "separate_reactants": {"about": "The zero of every level is the cluster alone at 1 mol/L, and the etchant together with its waters at 1 mol/L, each in the continuum.", "cluster": {"centre": "Si2", "centre's_charge": 1.73, "centre's_neighbours": [{"atoms": "Si2–N5", "group": "NH₂, which leaves", "length_ang": 1.724, "bond_order": 0.8, "charge": -1.06, "hydrogen_bonds_accepted": 0}, {"atoms": "Si2–N1", "group": "NH₂", "length_ang": 1.724, "bond_order": 0.8, "charge": -1.06, "hydrogen_bonds_accepted": 0, "angle_from_the_leaving_atom": 103}, {"atoms": "Si2–N3", "group": "NH₂", "length_ang": 1.724, "bond_order": 0.8, "charge": -1.06, "hydrogen_bonds_accepted": 0, "angle_from_the_leaving_atom": 103}, {"atoms": "Si2–N4", "group": "NH₂", "length_ang": 1.724, "bond_order": 0.8, "charge": -1.06, "hydrogen_bonds_accepted": 0, "angle_from_the_leaving_atom": 123}], "highest_filled_eV": -9.204, "lowest_empty_eV": 0.841}, "etchant_with_its_waters": {"molecules": "H₂PO₄⁻ + 3 H₂O", "highest_filled_eV": -10.132}}, "mechanism": "associative: the centre takes a new group, and the bond breaks afterwards", "lowest_path_found": [{"point": "the reactants' complex", "molecules": "SiH₈N₄ + H₂PO₄⁻ + 3 H₂O", "free_energy_at_25_C_kJ_per_mol": {"ωB97M-V": 8.4, "PBE0-D3(BJ)": -1.9, "r²SCAN-D4": -1.8, "LC-ωPBE-D3(BJ)": 4.6, "ωB97M-V in C-PCM": 16.8}, "energy_without_thermal_terms_by_ωB97M-V_kJ_per_mol": -54.4, "centre": "Si2", "centre's_charge": 1.75, "centre's_neighbours": [{"atoms": "Si2–N5", "group": "NH₂, which leaves", "length_ang": 1.75, "bond_order": 0.72, "charge": -1.0, "hydrogen_bonds_accepted": 1}, {"atoms": "Si2–N1", "group": "NH₂", "length_ang": 1.738, "bond_order": 0.77, "charge": -1.02, "hydrogen_bonds_accepted": 1, "angle_from_the_leaving_atom": 102}, {"atoms": "Si2–N3", "group": "NH₂", "length_ang": 1.713, "bond_order": 0.84, "charge": -1.05, "hydrogen_bonds_accepted": 0, "angle_from_the_leaving_atom": 120}, {"atoms": "Si2–N4", "group": "NH₂", "length_ang": 1.721, "bond_order": 0.8, "charge": -1.03, "hydrogen_bonds_accepted": 1, "angle_from_the_leaving_atom": 104}]}, {"point": "saddle 1", "what": "Between the two ends of its descents, Si2–O6 forms.", "unstable_mode_per_cm": "119i", "that_mode_mostly_changes": ["Si2–O6"], "free_energy_at_25_C_kJ_per_mol": {"ωB97M-V": 31.1, "PBE0-D3(BJ)": 28.1, "r²SCAN-D4": 25.1, "LC-ωPBE-D3(BJ)": 25.8, "ωB97M-V in C-PCM": 47.0}, "energy_without_thermal_terms_by_ωB97M-V_kJ_per_mol": -35.6, "centre": "Si2", "centre's_charge": 1.73, "centre's_neighbours": [{"atoms": "Si2–N5", "group": "NH₂, which leaves", "length_ang": 1.703, "bond_order": 0.87, "charge": -1.03, "hydrogen_bonds_accepted": 0}, {"atoms": "Si2–N1", "group": "NH₂", "length_ang": 1.749, "bond_order": 0.76, "charge": -1.06, "hydrogen_bonds_accepted": 0, "angle_from_the_leaving_atom": 100}, {"atoms": "Si2–N3", "group": "NH₃", "length_ang": 1.865, "bond_order": 0.52, "charge": -0.78, "hydrogen_bonds_accepted": 0, "angle_from_the_leaving_atom": 110}, {"atoms": "Si2–N4", "group": "NH₂", "length_ang": 1.729, "bond_order": 0.79, "charge": -1.0, "hydrogen_bonds_accepted": 1, "angle_from_the_leaving_atom": 132}, {"atoms": "Si2–O6", "group": "O(P)", "length_ang": 2.267, "bond_order": 0.23, "charge": -1.03, "hydrogen_bonds_accepted": 1, "angle_from_the_leaving_atom": 80}], "other_imaginary_modes_counted_as_real_per_cm": ["34i"]}, {"point": "intermediate 1", "what": "an adduct", "molecules": "SiH₁₀PN₄O₄⁻ + 3 H₂O", "free_energy_at_25_C_kJ_per_mol": {"ωB97M-V": -18.7, "PBE0-D3(BJ)": -22.4, "r²SCAN-D4": -25.3, "LC-ωPBE-D3(BJ)": -26.3, "ωB97M-V in C-PCM": -3.7}, "energy_without_thermal_terms_by_ωB97M-V_kJ_per_mol": -89.8, "note": "It's the same molecule as intermediate 2, but for its conformer and any protons away from the centre, with a like group named as the one that leaves. So no saddle need be crossed between them.", "centre": "Si2", "centre's_charge": 1.72, "centre's_neighbours": [{"atoms": "Si2–N5", "group": "NH₂, which leaves", "length_ang": 1.76, "bond_order": 0.72, "charge": -1.0, "hydrogen_bonds_accepted": 1}, {"atoms": "Si2–N1", "group": "NH₂", "length_ang": 1.727, "bond_order": 0.81, "charge": -1.04, "hydrogen_bonds_accepted": 0, "angle_from_the_leaving_atom": 120}, {"atoms": "Si2–N3", "group": "NH₃", "length_ang": 2.065, "bond_order": 0.37, "charge": -0.77, "hydrogen_bonds_accepted": 0, "angle_from_the_leaving_atom": 87}, {"atoms": "Si2–N4", "group": "NH₂", "length_ang": 1.759, "bond_order": 0.73, "charge": -1.0, "hydrogen_bonds_accepted": 1, "angle_from_the_leaving_atom": 117}, {"atoms": "Si2–O8", "group": "O(P)", "length_ang": 1.762, "bond_order": 0.54, "charge": -1.0, "hydrogen_bonds_accepted": 0, "angle_from_the_leaving_atom": 95}]}, {"point": "intermediate 2", "what": "an adduct", "molecules": "SiH₁₀PN₄O₄⁻ + 3 H₂O", "free_energy_at_25_C_kJ_per_mol": {"ωB97M-V": -20.0, "PBE0-D3(BJ)": -22.9, "r²SCAN-D4": -27.1, "LC-ωPBE-D3(BJ)": -25.6, "ωB97M-V in C-PCM": -9.6}, "energy_without_thermal_terms_by_ωB97M-V_kJ_per_mol": -94.6, "note": "It's the same molecule as intermediate 1, but for its conformer and any protons away from the centre, with a like group named as the one that leaves. So no saddle need be crossed between them.", "centre": "Si2", "centre's_charge": 1.72, "centre's_neighbours": [{"atoms": "Si2–N5", "group": "NH₃, which leaves", "length_ang": 2.067, "bond_order": 0.37, "charge": -0.77, "hydrogen_bonds_accepted": 0}, {"atoms": "Si2–N1", "group": "NH₂", "length_ang": 1.76, "bond_order": 0.72, "charge": -1.01, "hydrogen_bonds_accepted": 1, "angle_from_the_leaving_atom": 87}, {"atoms": "Si2–N3", "group": "NH₂", "length_ang": 1.758, "bond_order": 0.73, "charge": -1.01, "hydrogen_bonds_accepted": 1, "angle_from_the_leaving_atom": 88}, {"atoms": "Si2–N4", "group": "NH₂", "length_ang": 1.724, "bond_order": 0.81, "charge": -1.04, "hydrogen_bonds_accepted": 0, "angle_from_the_leaving_atom": 87}, {"atoms": "Si2–O9", "group": "O(P)", "length_ang": 1.768, "bond_order": 0.53, "charge": -1.0, "hydrogen_bonds_accepted": 0, "angle_from_the_leaving_atom": 178}]}, {"point": "saddle 2", "what": "Between the two ends of its descents, Si2–N5 breaks.", "unstable_mode_per_cm": "97i", "that_mode_mostly_changes": ["Si2–N5"], "free_energy_at_25_C_kJ_per_mol": {"ωB97M-V": -12.7, "PBE0-D3(BJ)": -13.3, "r²SCAN-D4": -17.3, "LC-ωPBE-D3(BJ)": -13.2, "ωB97M-V in C-PCM": -7.5}, "energy_without_thermal_terms_by_ωB97M-V_kJ_per_mol": -75.4, "centre": "Si2", "centre's_charge": 1.77, "centre's_neighbours": [{"atoms": "Si2–N5", "group": "NH₃, which leaves", "length_ang": 2.736, "bond_order": 0.12, "charge": -0.84, "hydrogen_bonds_accepted": 0}, {"atoms": "Si2–N1", "group": "NH₂", "length_ang": 1.71, "bond_order": 0.83, "charge": -1.04, "hydrogen_bonds_accepted": 0, "angle_from_the_leaving_atom": 78}, {"atoms": "Si2–N3", "group": "NH₂", "length_ang": 1.739, "bond_order": 0.76, "charge": -1.01, "hydrogen_bonds_accepted": 1, "angle_from_the_leaving_atom": 81}, {"atoms": "Si2–N4", "group": "NH₂", "length_ang": 1.739, "bond_order": 0.75, "charge": -1.01, "hydrogen_bonds_accepted": 1, "angle_from_the_leaving_atom": 80}, {"atoms": "Si2–O10", "group": "O(P)", "length_ang": 1.689, "bond_order": 0.64, "charge": -0.99, "hydrogen_bonds_accepted": 0, "angle_from_the_leaving_atom": 177}]}, {"point": "the products' complex", "molecules": "SiH₉PN₃O₅⁻ + NH₃ + 2 H₂O", "free_energy_at_25_C_kJ_per_mol": {"ωB97M-V": -86.1, "PBE0-D3(BJ)": -90.1, "r²SCAN-D4": -98.2, "LC-ωPBE-D3(BJ)": -95.1, "ωB97M-V in C-PCM": -66.6}, "energy_without_thermal_terms_by_ωB97M-V_kJ_per_mol": -157.5, "centre": "Si2", "centre's_charge": 1.78, "centre's_neighbours": [{"atoms": "Si2–N5", "group": "NH₃, which leaves", "length_ang": 3.741, "bond_order": 0, "charge": -0.84, "hydrogen_bonds_accepted": 1}, {"atoms": "Si2–N1", "group": "NH₂", "length_ang": 1.713, "bond_order": 0.84, "charge": -1.04, "hydrogen_bonds_accepted": 0}, {"atoms": "Si2–N3", "group": "NH₃", "length_ang": 1.971, "bond_order": 0.44, "charge": -0.77, "hydrogen_bonds_accepted": 0}, {"atoms": "Si2–N4", "group": "NH₃", "length_ang": 1.957, "bond_order": 0.44, "charge": -0.77, "hydrogen_bonds_accepted": 0}, {"atoms": "Si2–O10", "group": "O(P)", "length_ang": 1.668, "bond_order": 0.66, "charge": -1.02, "hydrogen_bonds_accepted": 0}, {"atoms": "Si2–O12", "group": "OH", "length_ang": 1.653, "bond_order": 0.74, "charge": -0.97, "hydrogen_bonds_accepted": 0}]}], "barrier": {"at_25_C_kJ_per_mol": {"ωB97M-V": 31.1, "ωB97M-V in C-PCM": 47.0}, "range_over_the_methods_kJ_per_mol": 21.2, "that_range_as_percent_of_ωB97M-V's_barrier": 68, "by_ωB97M-V_it_runs": "from the separate reactants to saddle 1", "its_parts_by_ωB97M-V_kJ_per_mol": {"energy_in_a_vacuum": -31.6, "the_continuum": -4.0, "zero_point_energy": 15.5, "thermal_enthalpy": -0.8, "minus_T_times_entropy": 52.0}, "the_same_rise_by_the_structures'_B3LYP-D4_kJ_per_mol": 33.2}, "rates": [{"celsius": 25, "barrier_by_ωB97M-V_kJ_per_mol": 31.1, "log10_of_the_rate_per_second_with_1_mol_per_L_of_etchant": {"ωB97M-V": 7.3, "PBE0-D3(BJ)": 7.5, "r²SCAN-D4": 8.1, "LC-ωPBE-D3(BJ)": 8.3, "ωB97M-V in C-PCM": 4.6}, "log10_of_the_dilute_rate_constant_from_the_separate_reactants_by_ωB97M-V_L_per_mol_s": 7.3}, {"celsius": 80, "barrier_by_ωB97M-V_kJ_per_mol": 41.6, "log10_of_the_rate_per_second_with_1_mol_per_L_of_etchant": {"ωB97M-V": 6.7, "PBE0-D3(BJ)": 7.2, "r²SCAN-D4": 7.6, "LC-ωPBE-D3(BJ)": 7.5, "ωB97M-V in C-PCM": 4.4}}, {"celsius": 160, "barrier_by_ωB97M-V_kJ_per_mol": 56.9, "log10_of_the_rate_per_second_with_1_mol_per_L_of_etchant": {"ωB97M-V": 6.1, "PBE0-D3(BJ)": 6.5, "r²SCAN-D4": 6.8, "LC-ωPBE-D3(BJ)": 6.7, "ωB97M-V in C-PCM": 4.2}}], "another_path": {"mechanism": "associative: the centre takes a new group, and the bond breaks afterwards", "points": ["the reactants' complex", "saddle 1", "intermediate 1", "intermediate 2", {"point": "saddle 3", "what": "Between the two ends of its descents, H16 moves from O9 to N3.", "unstable_mode_per_cm": "812i", "that_mode_mostly_changes": ["N3–H16", "O9–H16"], "free_energy_at_25_C_kJ_per_mol": {"ωB97M-V": -15.4, "PBE0-D3(BJ)": -23.9, "r²SCAN-D4": -30.5, "LC-ωPBE-D3(BJ)": -25.8, "ωB97M-V in C-PCM": 3.9}, "energy_without_thermal_terms_by_ωB97M-V_kJ_per_mol": -79.5, "centre": "Si2", "centre's_charge": 1.73, "centre's_neighbours": [{"atoms": "Si2–N5", "group": "NH₃, which leaves", "length_ang": 2.064, "bond_order": 0.38, "charge": -0.77, "hydrogen_bonds_accepted": 0}, {"atoms": "Si2–N1", "group": "NH₂", "length_ang": 1.742, "bond_order": 0.77, "charge": -1.01, "hydrogen_bonds_accepted": 1, "angle_from_the_leaving_atom": 87}, {"atoms": "Si2–N3", "group": "NH₂", "length_ang": 1.807, "bond_order": 0.62, "charge": -0.92, "hydrogen_bonds_accepted": 1, "angle_from_the_leaving_atom": 88}, {"atoms": "Si2–N4", "group": "NH₂", "length_ang": 1.715, "bond_order": 0.84, "charge": -1.03, "hydrogen_bonds_accepted": 0, "angle_from_the_leaving_atom": 87}, {"atoms": "Si2–O10", "group": "O(P)", "length_ang": 1.756, "bond_order": 0.55, "charge": -1.02, "hydrogen_bonds_accepted": 0, "angle_from_the_leaving_atom": 178}], "other_changing_bonds": [{"atoms": "N3–H16", "length_ang": 1.359, "bond_order": 0.37}, {"atoms": "O9–H16", "length_ang": 1.159, "bond_order": 0.48}]}, {"point": "intermediate 3", "what": "an adduct", "molecules": "SiH₁₀PN₄O₄⁻ + 3 H₂O", "free_energy_at_25_C_kJ_per_mol": {"ωB97M-V": -46.4, "PBE0-D3(BJ)": -51.8, "r²SCAN-D4": -56.6, "LC-ωPBE-D3(BJ)": -55.8, "ωB97M-V in C-PCM": -25.5}, "energy_without_thermal_terms_by_ωB97M-V_kJ_per_mol": -125.7, "centre": "Si2", "centre's_charge": 1.74, "centre's_neighbours": [{"atoms": "Si2–N5", "group": "NH₃, which leaves", "length_ang": 1.968, "bond_order": 0.44, "charge": -0.77, "hydrogen_bonds_accepted": 0}, {"atoms": "Si2–N1", "group": "NH₂", "length_ang": 1.748, "bond_order": 0.75, "charge": -1.01, "hydrogen_bonds_accepted": 1, "angle_from_the_leaving_atom": 89}, {"atoms": "Si2–N3", "group": "NH₃", "length_ang": 1.952, "bond_order": 0.46, "charge": -0.77, "hydrogen_bonds_accepted": 0, "angle_from_the_leaving_atom": 176}, {"atoms": "Si2–N4", "group": "NH₂", "length_ang": 1.713, "bond_order": 0.83, "charge": -1.04, "hydrogen_bonds_accepted": 0, "angle_from_the_leaving_atom": 92}, {"atoms": "Si2–O6", "group": "O(P)", "length_ang": 1.665, "bond_order": 0.66, "charge": -1.01, "hydrogen_bonds_accepted": 0, "angle_from_the_leaving_atom": 87}]}, {"point": "saddle 4", "what": "Between the two ends of its descents, Si2–N5 breaks.", "unstable_mode_per_cm": "82i", "that_mode_mostly_changes": ["Si2–N5"], "free_energy_at_25_C_kJ_per_mol": {"ωB97M-V": -15.4, "PBE0-D3(BJ)": -15.8, "r²SCAN-D4": -21.5, "LC-ωPBE-D3(BJ)": -18.2, "ωB97M-V in C-PCM": 0.4}, "energy_without_thermal_terms_by_ωB97M-V_kJ_per_mol": -77.1, "centre": "Si2", "centre's_charge": 1.8, "centre's_neighbours": [{"atoms": "Si2–N5", "group": "NH₃, which leaves", "length_ang": 2.82, "bond_order": 0.1, "charge": -0.86, "hydrogen_bonds_accepted": 0}, {"atoms": "Si2–N1", "group": "NH₂", "length_ang": 1.693, "bond_order": 0.86, "charge": -1.04, "hydrogen_bonds_accepted": 0, "angle_from_the_leaving_atom": 77}, {"atoms": "Si2–N3", "group": "NH₂", "length_ang": 1.696, "bond_order": 0.85, "charge": -1.05, "hydrogen_bonds_accepted": 0, "angle_from_the_leaving_atom": 77}, {"atoms": "Si2–N4", "group": "NH₃", "length_ang": 1.84, "bond_order": 0.53, "charge": -0.8, "hydrogen_bonds_accepted": 0, "angle_from_the_leaving_atom": 77}, {"atoms": "Si2–O6", "group": "O(P)", "length_ang": 1.647, "bond_order": 0.72, "charge": -1.0, "hydrogen_bonds_accepted": 0, "angle_from_the_leaving_atom": 177}]}, "the products' complex"], "barrier_at_25_C_kJ_per_mol": {"ωB97M-V": 31.1, "PBE0-D3(BJ)": 36.0, "r²SCAN-D4": 35.2, "LC-ωPBE-D3(BJ)": 37.6, "ωB97M-V in C-PCM": 47.0}}, "a_third_path": {"mechanism": "associative: the centre takes a new group, and the bond breaks afterwards", "points": ["the reactants' complex", {"point": "saddle 5", "what": "Between the two ends of its descents, Si2–O10 forms.", "unstable_mode_per_cm": "115i", "that_mode_mostly_changes": ["Si2–O10"], "free_energy_at_25_C_kJ_per_mol": {"ωB97M-V": 34.5, "PBE0-D3(BJ)": 30.8, "r²SCAN-D4": 28.6, "LC-ωPBE-D3(BJ)": 29.3, "ωB97M-V in C-PCM": 48.0}, "energy_without_thermal_terms_by_ωB97M-V_kJ_per_mol": -31.8, "centre": "Si2", "centre's_charge": 1.72, "centre's_neighbours": [{"atoms": "Si2–N5", "group": "NH₃, which leaves", "length_ang": 1.865, "bond_order": 0.52, "charge": -0.79, "hydrogen_bonds_accepted": 0}, {"atoms": "Si2–N1", "group": "NH₂", "length_ang": 1.701, "bond_order": 0.87, "charge": -1.03, "hydrogen_bonds_accepted": 0, "angle_from_the_leaving_atom": 111}, {"atoms": "Si2–N3", "group": "NH₂", "length_ang": 1.735, "bond_order": 0.78, "charge": -0.99, "hydrogen_bonds_accepted": 1, "angle_from_the_leaving_atom": 109}, {"atoms": "Si2–N4", "group": "NH₂", "length_ang": 1.752, "bond_order": 0.76, "charge": -1.06, "hydrogen_bonds_accepted": 0, "angle_from_the_leaving_atom": 99}, {"atoms": "Si2–O10", "group": "O(P)", "length_ang": 2.251, "bond_order": 0.24, "charge": -1.03, "hydrogen_bonds_accepted": 1, "angle_from_the_leaving_atom": 83}]}, "intermediate 2", "saddle 2", "the products' complex"], "barrier_at_25_C_kJ_per_mol": {"ωB97M-V": 34.5, "PBE0-D3(BJ)": 32.7, "r²SCAN-D4": 30.4, "LC-ωPBE-D3(BJ)": 29.3, "ωB97M-V in C-PCM": 48.0}}, "net_reaction": {"about": "That bond's reaction with the neutral reagent, between separate molecules in the continuum with no explicit water, each at 1 mol/L but for water, which is pure. The form of N[Si](N)(N)OP(=O)(O)O that is used has NH₃(Si) and O(P) in place of the named form's NH₂(Si) and OH(P), since none was found that is clearly lower by ωB97M-V. Against eight measured equilibria, ωB97M-V's net reactions are 28 kJ/mol (109%) too favourable for the four in which HF replaces a borate's OH, and 6 (47%) off on average for the rest.", "smiles": "N[Si](N)(N)N + O=P(O)(O)O >> N + N[Si](N)(N)OP(=O)(O)O", "free_energy_at_25_C_kJ_per_mol": {"ωB97M-V": -85.9, "PBE0-D3(BJ)": -88.6, "r²SCAN-D4": -91.3, "LC-ωPBE-D3(BJ)": -91.4, "CCSD(T)": -85.3, "ωB97M-V in C-PCM": -76.3}, "energy_without_thermal_terms_by_ωB97M-V_kJ_per_mol": -102.6}, "other_saddles_or_held_points": {"about": "These are the structures' own B3LYP-D4 energies, with no thermal terms, above the reactants' complex. None is on the paths above.", "list": [{"between": ["intermediate 3", "intermediate 1"], "is_a_saddle": true, "energy_kJ_per_mol": -7.1, "changing_bonds_ang": ["N–H 1.31", "O–H 1.05", "O–H 1.21", "O–H 1.48"]}]}, "starts_in_the_search": 8695, "series": ["Si–NH₂, with NH₂ or OH on the centre, in which what changes is the number of OH groups on the centre", "Si–NH₂, with NH₂ or F on the centre, in which what changes is the number of F groups on the centre", "Si–NH₂, with NH₂ or NHSiH₃ on the centre, in which what changes is the number of NHSiH₃ groups on the centre", "Si(NH₂)₃ bound to N, in which what changes is the group that leaves", "Si(NH₂)₃–NH₂ with each etchant"], "structures_ang": {"the separate cluster": ["N -1.198 -1.166 0.421", "Si 0.000 -0.001 -0.001", "N 0.064 1.573 0.702", "N -0.334 0.322 -1.661", "N 1.466 -0.730 0.536", "H -1.166 -1.616 1.333", "H -2.162 -1.032 0.125", "H -0.646 2.262 0.464", "H 0.356 1.682 1.670", "H -0.529 -0.448 -2.296", "H 0.169 1.063 -2.143", "H 2.333 -0.197 0.517", "H 1.647 -1.711 0.332"], "the reactants' complex": ["N -1.249 -1.179 -1.453", "Si 0.206 -1.823 -0.755", "N 0.364 -3.471 -1.195", "N 0.314 -1.807 0.962", "N 1.409 -0.660 -1.266", "O 2.003 1.955 1.775", "P 0.668 2.158 1.112", "O -0.316 1.065 1.760", "O 0.726 1.799 -0.442", "O 0.041 3.528 1.186", "O 2.891 -0.696 1.847", "O -2.201 3.444 -0.391", "O -2.470 0.732 0.289", "H -2.017 -1.835 -1.600", "H -1.141 -0.616 -2.298", "H 0.197 -3.755 -2.158", "H 1.090 -4.048 -0.773", "H -0.066 -2.608 1.464", "H 0.041 -0.941 1.431", "H 1.486 -0.519 -2.275", "H 2.348 -0.834 -0.904", "H -1.186 0.955 1.261", "H 1.019 0.853 -0.696", "H 2.098 -1.201 1.558", "H 2.592 0.244 1.823", "H -1.410 3.558 0.198", "H -2.905 3.960 0.029", "H -2.464 1.630 -0.115", "H -2.065 0.112 -0.374"], "saddle 1": ["N 1.412 -2.807 0.255", "Si 0.511 -1.353 0.617", "N 1.766 -0.076 0.097", "N -0.712 -1.489 -0.598", "N 0.457 -1.468 2.314", "O -0.698 0.504 1.099", "P -0.805 1.955 0.578", "O -1.792 1.926 -0.716", "O 0.576 2.414 0.088", "O -1.475 2.882 1.559", "O -0.652 0.413 -2.690", "O 1.457 2.215 -2.418", "O -2.960 -0.490 2.178", "H 1.552 -3.061 -0.721", "H 2.275 -2.983 0.768", "H 2.594 -0.138 0.700", "H 2.096 -0.259 -0.857", "H -1.604 -1.041 -0.404", "H -0.865 -2.432 -0.955", "H -0.066 -0.822 2.892", "H 0.632 -2.363 2.762", "H -1.429 1.389 -1.470", "H 1.427 0.917 0.122", "H -0.505 -0.320 -2.040", "H 0.175 0.948 -2.692", "H 1.254 3.016 -2.922", "H 1.110 2.385 -1.498", "H -2.134 -0.102 1.782", "H -3.597 0.239 2.169"], "intermediate 1": ["N 1.745 -0.035 -1.725", "Si 0.944 0.051 -0.198", "N 2.198 -1.471 0.413", "N 1.592 0.990 1.141", "N -0.392 -1.041 0.149", "O -1.606 3.096 -1.731", "P -1.490 1.643 -1.370", "O -0.093 1.387 -0.694", "O -1.452 0.836 -2.771", "O -2.587 1.055 -0.507", "O -2.569 1.413 2.202", "O -1.282 -1.831 -2.336", "O -0.108 0.556 3.290", "H 2.329 -0.813 -2.016", "H 1.355 0.457 -2.523", "H 2.083 -1.700 1.404", "H 2.031 -2.339 -0.107", "H 2.536 0.787 1.468", "H 1.499 1.999 1.032", "H -1.265 -0.575 0.397", "H -0.241 -1.816 0.792", "H 3.187 -1.239 0.280", "H -1.446 -0.156 -2.668", "H -1.705 1.098 2.547", "H -2.529 1.282 1.222", "H -0.945 -1.670 -1.401", "H -2.154 -2.239 -2.225", "H -0.164 -0.404 3.411", "H 0.529 0.679 2.524"], "intermediate 2": ["N -0.610 1.463 0.026", "Si -1.018 -0.239 -0.161", "N -0.484 -1.039 -1.632", "N -2.105 -0.983 0.952", "N -2.696 0.372 -1.203", "O 2.719 -1.524 1.360", "P 1.786 -0.344 1.270", "O 2.284 0.838 0.463", "O 0.390 -0.817 0.738", "O 1.508 0.127 2.788", "O 2.010 0.201 -2.213", "O -0.545 1.888 2.750", "O 3.313 -2.205 -1.291", "H 0.395 1.647 -0.032", "H -1.100 2.151 -0.542", "H -3.300 -0.414 -1.460", "H 0.028 -1.906 -1.478", "H -3.112 -0.862 0.956", "H -1.760 -1.372 1.824", "H 2.178 0.528 -1.296", "H -2.461 0.857 -2.074", "H 0.783 0.812 2.849", "H -1.147 -1.187 -2.391", "H 1.094 -0.175 -2.142", "H -0.261 2.801 2.909", "H -0.673 1.821 1.753", "H 2.911 -1.424 -1.728", "H -3.276 1.019 -0.659", "H 3.148 -2.034 -0.334"], "saddle 2": ["N -2.049 0.550 -1.193", "Si -0.694 -0.168 -0.436", "N 0.254 -1.390 -1.232", "N -0.873 -0.413 1.276", "N -2.508 -2.216 -0.430", "O 2.529 2.435 -0.493", "P 1.488 1.832 0.407", "O 0.701 3.050 1.092", "O 1.961 0.863 1.461", "O 0.385 1.130 -0.501", "O -1.439 2.067 2.365", "O 2.675 -1.515 0.257", "O 3.912 0.268 -1.623", "H -1.913 1.435 -1.675", "H -2.786 -0.002 -1.617", "H -0.201 -2.284 -1.405", "H 0.690 -1.078 -2.102", "H -3.359 -1.978 0.085", "H -1.501 -1.158 1.568", "H -2.145 -3.072 -0.005", "H -2.807 -2.470 -1.375", "H -0.107 2.752 1.608", "H 0.020 -0.528 1.760", "H -1.348 1.138 1.992", "H -2.260 2.416 1.986", "H 1.832 -1.603 -0.258", "H 2.502 -0.707 0.798", "H 3.568 -0.435 -1.030", "H 3.472 1.081 -1.281"], "the products' complex": ["N -1.759 1.390 -1.487", "Si -0.403 0.629 -0.769", "N -0.826 1.498 0.949", "N -0.019 -0.287 -2.455", "N 2.467 1.311 1.533", "O 0.310 -0.652 2.314", "P -0.062 -1.687 1.254", "O -1.259 -2.550 1.649", "O 1.136 -2.512 0.785", "O -0.578 -0.867 -0.052", "O 2.133 -2.103 -1.629", "O 1.121 1.269 -0.802", "O -3.552 -1.200 1.249", "H -2.001 1.301 -2.469", "H 2.481 2.138 2.132", "H -0.504 2.467 1.022", "H -0.373 0.931 1.693", "H 0.248 0.348 -3.213", "H 0.775 -0.934 -2.297", "H 3.430 0.978 1.462", "H 1.918 0.585 2.013", "H -0.802 -0.852 -2.797", "H -2.345 2.070 -1.014", "H 1.771 -2.244 -0.703", "H 2.934 -1.573 -1.505", "H -1.828 1.496 1.159", "H 1.632 1.374 0.067", "H -2.705 -1.707 1.405", "H -3.342 -0.618 0.504"], "saddle 3": ["N -0.159 -1.742 0.650", "Si -0.738 -0.792 -0.691", "N -1.481 0.801 -0.269", "N -0.917 -1.253 -2.332", "N -2.581 -1.660 -0.358", "O 2.113 1.124 -2.764", "P 1.384 1.316 -1.459", "O 2.232 1.939 -0.349", "O 0.070 2.170 -1.665", "O 0.851 -0.079 -0.916", "O 0.638 0.037 2.753", "O 0.596 2.708 1.764", "O 3.170 0.380 1.618", "H 0.835 -1.967 0.623", "H -2.575 -2.671 -0.532", "H -0.758 1.660 -1.034", "H -2.488 0.888 -0.417", "H -1.671 -1.816 -2.712", "H -0.162 -1.114 -2.996", "H -2.897 -1.533 0.608", "H 1.575 0.084 2.450", "H 3.527 -0.431 1.226", "H -0.678 -2.558 0.967", "H -3.316 -1.269 -0.955", "H 1.177 2.511 0.990", "H -1.294 1.087 0.696", "H 0.472 1.824 2.172", "H 2.854 0.925 0.844", "H 0.223 -0.569 2.090"], "intermediate 3": ["N -0.286 -1.719 -1.023", "Si 0.558 -0.791 0.195", "N -0.930 -1.047 1.434", "N 1.675 -1.458 1.310", "N 1.987 -0.421 -1.107", "O 0.335 0.858 0.266", "P -0.795 2.021 0.256", "O -2.129 1.333 -0.041", "O -0.750 2.646 1.651", "O -0.352 2.983 -0.843", "O -0.441 0.881 3.614", "O -2.010 0.045 -2.425", "O 0.454 1.440 -2.935", "H 0.267 -2.136 -1.771", "H -0.967 -2.407 -0.707", "H -0.755 -0.540 2.320", "H -1.770 -0.613 1.030", "H 2.656 -1.614 1.101", "H 1.405 -1.871 2.197", "H 1.588 0.153 -1.871", "H 2.430 -1.245 -1.525", "H 2.735 0.139 -0.689", "H 0.242 2.070 -2.195", "H 0.502 0.878 3.834", "H -0.536 1.576 2.895", "H -1.431 -0.659 -2.037", "H -2.162 0.608 -1.619", "H -0.370 0.909 -2.976", "H -1.151 -2.020 1.662"], "saddle 4": ["N -0.193 1.934 -1.997", "Si 0.481 0.698 -1.056", "N 1.912 -0.125 -1.442", "N -0.855 -0.462 -0.551", "N -0.185 -0.607 -3.464", "O 0.782 1.451 0.378", "P 1.272 1.044 1.889", "O 2.119 2.205 2.360", "O 2.029 -0.274 1.751", "O -0.035 0.886 2.685", "O 0.433 -2.345 1.190", "O -2.348 1.060 1.383", "O -1.063 -1.468 3.407", "H -0.055 2.898 -1.699", "H -0.345 1.855 -2.996", "H 1.979 -0.790 -2.204", "H 2.503 -0.384 -0.653", "H -1.349 -0.872 -1.347", "H -1.549 0.035 0.049", "H 0.463 -0.257 -4.175", "H -1.125 -0.443 -3.835", "H -0.468 -1.246 0.024", "H -0.643 -0.589 3.183", "H 1.105 -1.632 1.385", "H -0.171 -2.266 1.960", "H -2.477 1.969 1.074", "H -1.490 1.077 1.896", "H -0.060 -1.623 -3.445", "H -0.667 -1.730 4.251"], "saddle 5": ["N 1.782 -1.176 -1.156", "Si 0.510 -0.088 -1.457", "N -1.209 -0.202 -1.253", "N 0.558 -0.079 -3.208", "N 1.042 1.669 -1.133", "O 0.714 0.280 3.278", "P 0.281 0.845 1.941", "O -1.309 1.145 2.121", "O 0.956 2.154 1.544", "O 0.411 -0.179 0.789", "O -2.225 2.188 -0.237", "O -0.443 -2.699 1.198", "O -0.053 -2.233 3.953", "H 2.146 -1.759 -1.903", "H 2.048 -1.484 -0.228", "H -1.541 -0.657 -0.407", "H -1.713 -0.566 -2.061", "H 1.455 0.072 -3.666", "H -0.157 0.446 -3.709", "H 0.413 2.327 -1.609", "H 1.972 1.828 -1.535", "H -1.921 1.375 -0.731", "H 1.078 1.952 -0.116", "H -1.701 1.567 1.312", "H -3.189 2.199 -0.332", "H 0.199 -3.269 0.750", "H -0.113 -1.772 1.041", "H 0.227 -1.300 3.764", "H -0.217 -2.582 3.051"]}, "run_times": ["search by a learned potential (OrbMol-v2) plus a model of solvation (29 atoms): 921 s on 32 vCPUs (AMD EPYC).", "convergence of saddles, with the descents to their ends, by B3LYP-D4 in C-PCM water, in PySCF, 6 runs (29 atoms): 712 to 1,086 s each on 8 vCPUs (AMD EPYC, Intel Xeon).", "relaxation of the lowest candidates by B3LYP-D4 in C-PCM water, in PySCF, 7 runs (17 to 29 atoms): 43 to 577 s each on 8 vCPUs (AMD EPYC, Intel Xeon).", "vibrations by B3LYP-D4 in C-PCM water, in PySCF, 10 runs (29 atoms): 532 to 1,259 s each on 32 vCPUs (AMD EPYC, Intel Xeon).", "def2-TZVPD single points in PySCF, in four functionals in SMD water, and in ωB97M-V also in C-PCM and a vacuum, 11 runs (29 atoms): 479 to 909 s each on 8 vCPUs (AMD EPYC, Intel Xeon).", "search by a learned potential (OrbMol-v2) plus a model of solvation, 3 runs (13 to 17 atoms): 112 to 438 s each on 16 vCPUs (AMD EPYC).", "relaxation of the lowest candidates by B3LYP-D4 in C-PCM water, in PySCF, 4 runs (4 to 16 atoms): 19 to 199 s each on 4 vCPUs (AMD EPYC, Intel Xeon).", "vibrations by B3LYP-D4 in C-PCM water, in PySCF, 3 runs (4 to 13 atoms): 12 to 189 s each on 4 vCPUs (AMD EPYC).", "vibrations by B3LYP-D4 in C-PCM water, in PySCF, 2 runs (16 to 17 atoms): 207 to 262 s each on 16 vCPUs (AMD EPYC).", "search by a learned potential (OrbMol-v2) plus a model of solvation, 2 runs (4 to 8 atoms): 14 to 161 s each on 4 vCPUs (AMD EPYC).", "def2-TZVPD single points in PySCF, in four functionals in SMD water, and in ωB97M-V also in C-PCM and a vacuum, 5 runs (4 to 17 atoms): 14 to 296 s each on 4 vCPUs (AMD EPYC)."]}